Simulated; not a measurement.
{"formula": "Ba2Cu2CrF12", "space_group": "P-1", "property": "surface energy and work function", "of": {"face": "(0 0 1)", "termination": "F, with F at 0.52 Å beneath it as cut"}, "method": {"name": "r²SCAN on a slab", "program": "dft", "known_error": "In our r²SCAN tests on four faces of Fe and Ni, work functions were 0.25 to 1.0 eV too low, and Fe's mean surface energy matched measurement; other magnets' are untested."}, "notes": ["The slab was started in the crystal's magnetic order, and no other was tried at the face.", "The surface stress is rough: in our test on one face of a metal, it went from 0.8 to 1.9 N/m with the mesh and the thickness.", "The moments are sizes, for each element's outermost atoms, however deep those lie. Each is within a sphere whose radius is about 0.4 of its atom's shortest bond, so a change in that bond at the face changes the value by that alone.", "The cut isn't flat, but goes round some atoms.", "The cut breaks 23.0 Ba–F (2.80 to 3.14 Å) and 5.7 Cu–F (2.11 Å) bonds per nm², for the two new faces together.", "The slab's atoms weren't shaken in DFT, so any distortion that orders the orbitals at the face may have been missed. In our tests with a U on six faces whose ions have a choice of orbitals, shaking lowered two surface energies, by 12 and 23%.", "The slab is bare and stoichiometric. A learned potential (PET-OMat) chose its cut and starting positions, from which r²SCAN relaxed it. A reconstruction may have been missed, and no other thickness was tried.", "The remaining notes are on the crystal's structure and ground state.", "Without a U, r²SCAN can turn an insulating oxide or halide with moments into a metal.", "r²SCAN can give a metal moments that are too large, or that the real one lacks, and can choose the wrong order."], "caution": "Some of these results are doubtful; see the notes after them.", "structure": {"cell": {"a": 5.255, "b": 6.916, "c": 7.333, "alpha": 64.81, "beta": 70.33, "gamma": 73.22}, "sites": [["Ba", "2i", 0.2088, 0.2945, 0.2718], ["Cu", "2i", 0.4492, 0.7218, 0.3306], ["Cr", "1a", 0, 0, 0], ["F", "2i", 0.0377, 0.7227, 0.0053], ["F", "2i", 0.0975, 0.8915, 0.2571], ["F", "2i", 0.245, 0.4625, 0.5477], ["F", "2i", 0.3292, 0.847, 0.5332], ["F", "2i", 0.3665, 0.0105, 0.8561], ["F", "2i", 0.4672, 0.407, 0.8629]], "relaxed_in": "r²SCAN", "starting_structure": "a guess, made by putting other elements into another crystal's structure, and relaxing or resizing it with learned potentials", "slab": {"atoms": 34, "thickness_A": 12.9, "surface_cell": {"a": 5.25, "b": 6.92, "gamma": 73.2}}}, "values": {"surface_energy_J_per_m2": 0.6, "work_function_eV": 7.5, "tensile_surface_stress_averaged_over_directions_N_per_m": 0.9, "outer_atoms_move_out_from_slab_middle_A": {"F": -0.2}, "moment_within_spheres_of_topmost_atoms_μB": {"Cu": 0.86, "Cr": 2.02}, "their_moment_within_spheres_in_the_crystal_μB": {"Cu": 0.93, "Cr": 2.1}}, "ground_state": {"method": "r²SCAN", "program": "dft", "energy_above_hull_meV_per_atom": 0, "magnetic_order": "ferrimagnetic", "kind_of_order_is_decided_in_this_method": false}, "notes_on_the_results": {"notes": ["The slab has a gap of 0.12 eV, at whose middle the Fermi level is taken.", "In r²SCAN+U (U = 1 eV on Cr) the crystal has a gap of 0.06 eV. Here it's relaxed and cut without the U, which our slabs keep only for closed shells, or for magnets with a clear gap. The slab's d or f electrons may still have settled in other orbitals than the crystal's, which isn't checked directly.", "The remaining notes are on the crystal's structure and ground state.", "The ground state's Fermi level lies about 0.2 eV below a gap of about 0.8 eV, with 1 hole between them for every 17 atoms."]}, "run_times": {"this_property": ["The learned potential PET-OMat, first guess at the structure, which DFT may not use (17 atoms): 11 s on 4 vCPUs (AMD EPYC).", "The learned potential PET-OMat, screening and relaxations of candidate slabs, 5 runs: from 8 s (at most 96 atoms) to 8.1 min (at most 152 atoms, 7 faces) on 16 vCPUs (AMD EPYC), summing to 19 min.", "r²SCAN relaxation in a fixed cell, 2 runs (spin-polarised, cell with vacuum): 2.0 min (51 atoms, 20 k-points, 8 steps) and 2.5 min (34 atoms, 42 k-points, 9 steps) on 16 vCPUs.", "r²SCAN relaxation in a fixed cell (136 atoms, 12 k-points, spin-polarised, cell with vacuum, 6 steps): 31 min on 32 vCPUs (Intel Xeon).", "r²SCAN single point, 5 runs (spin-polarised): from 66 s (17 atoms, 912 k-points) to 5.0 min (17 atoms, 1,128 k-points) on 16 vCPUs, summing to 17 min.", "r²SCAN single point (136 atoms, 24 k-points, spin-polarised, cell with vacuum): 31 min on 32 vCPUs (Intel Xeon).", "r²SCAN single point with band energies (34 atoms, 88 k-points, bands at 29 k-points, spin-polarised, cell with vacuum): 3.8 min on 16 vCPUs (Intel Xeon).", "Together these used 45 vCPU-hours.", "These runs were for 3 cuts of its faces together."]}}